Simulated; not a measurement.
{"formula": "FeP4", "space_group": "C2/c", "property": "effective masses", "method": {"name": "r²SCAN without spin–orbit coupling or phonons, as the bare bands' conductivity masses, averaged over each edge's carriers at 300 K", "program": "The DFT code and BoltzTraP2 26.3.1", "known_error": "We have no test on the edges of a gap that may lie between d levels, whose masses depend strongly on the functional."}, "notes": ["A carrier's mass is the harmonic mean over directions.", "The distance to the next band is the least at one k-point, among the states within 0.1 eV of the edge.", "Coordinates of k are in the reciprocal axes of the conventional cell.", "The remaining notes are on the crystal's structure and ground state.", "A crystal with this formula and space group has been made, but this one began from another, predicted structure, and needn't have the same arrangement of atoms.", "r²SCAN puts the magnetic metals Cr, Fe and Co too low in energy beside many of their compounds, so one that has been made can seem unstable, most of all where that element is among its competing phases."], "caution": "Some of these results are doubtful; see the notes after them.", "values": {"electron_mass_mₑ": 1.1, "electron_masses_by_direction_mₑ": {"at 11° from a": 0.84, "along b": 1.2, "at 11° from the normal to the ab plane": 1.3}, "electron_density_of_states_mass_mₑ": 2.1, "effective_density_of_conduction_states_at_300_K_per_cm3": 7.8e+19, "conduction_bottom_at": "near k = (0, 1, 0.38)", "distance_to_the_next_conduction_band_eV": 0.02, "hole_mass_mₑ": 0.55, "hole_masses_by_direction_mₑ": {"at 6° from the normal to the ab plane": 0.21, "at 6° from a": 2.1, "along b": 3.5}, "hole_density_of_states_mass_mₑ": 2.0, "effective_density_of_valence_states_at_300_K_per_cm3": 7e+19, "valence_top_at": "near k = (0.46, 0, 0.08)", "distance_to_the_next_valence_band_eV": 0.43}, "structure": {"cell": {"a": 5.044, "b": 10.387, "c": 6.044, "beta": 113.4}, "sites": [["Fe", "4e", 0, 0.0869, 0.25], ["P", "8f", 0.2325, 0.2648, 0.8143], ["P", "8f", 0.2438, 0.4316, 0.3368]], "relaxed_in": "r²SCAN", "starting_structure": "a calculated one from the Alexandria database"}, "ground_state": {"method": "r²SCAN", "program": "dft", "energy_above_hull_meV_per_atom": 14, "magnetic_order": "none"}, "notes_on_the_results": {"notes": ["HSE06 puts the conduction bottom at zone-boundary point k = (0, 1, 0), so the electrons' masses may differ from these.", "HSE06 puts the valence top at zone-boundary point k = (0.5, 0.5, 0), so the holes' masses may differ from these.", "The gap of these bands, 1.03 eV, is well under HSE06's with spin–orbit coupling, 1.91, but HSE06 can overstate the gaps of such compounds, so either may be the nearer.", "The interpolation failed our checks on a uniform k-mesh of 420 points, so these masses are from one of 1,120, with any finer points near the band edges.", "The remaining notes are on the crystal's structure and ground state.", "The crystal lies 14 meV per atom above another structure of this formula, a measured one (COD 1539808) in space group C2/c too but with its atoms arranged differently.", "At its size, the gap in r²SCAN is typically 20 to 40% too narrow, by our tests, and can be under half the real one."]}, "run_times": {"this_property": ["r²SCAN single point with band energies, 3 runs (10 atoms, 80 k-points): from 7 s (bands at 2 k-points) to 15 s (bands at 125 k-points) on 4 vCPUs (AMD EPYC), summing to 29 s.", "r²SCAN single point with band energies, 9 runs (10 atoms, 80 k-points): from 7 s (bands at 290 k-points) to 13 s (bands at 763 k-points) on 16 vCPUs (AMD EPYC), summing to 86 s.", "BoltzTraP2, band interpolation and Boltzmann transport (10 atoms, 6 bands, 627 irreducible k-points): 15 s on 4 vCPUs (AMD EPYC).", "BoltzTraP2, band interpolation and Boltzmann transport (10 atoms, 6 bands, 1,826 irreducible k-points): 52 s on 32 vCPUs (AMD EPYC).", "Together these used 54 vCPU-minutes."]}}